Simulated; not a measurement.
{"formula": "La2Rh5B4", "space_group": "Fmmm", "property": "surface energy and work function", "of": {"face": "(0 0 1)", "terminations": ["2 B, with La at 0.15 Å beneath it as cut", "3 Rh, with 2 B at 1.46 Å beneath it as cut"]}, "method": {"name": "r²SCAN on a slab", "program": "dft", "known_error": "In our r²SCAN tests, work functions were 0.2 eV too low on average and up to 0.7 (37 faces of 16 crystals), and five elements' mean surface energies within 21% of measurement; compounds' are untested."}, "notes": ["The surface stress is rough: in our test on one face of a metal, it went from 0.8 to 1.9 N/m with the mesh and the thickness.", "The cut breaks 21.6 La–Rh (3.20 to 3.29 Å), 21.6 Rh–B (2.19 Å), 7.2 Rh–Rh (2.83 Å) and 3.6 La–La (3.23 Å) bonds per nm², for the two new faces together.", "The slab's two sides differ, so its energy and stress are their means, and any pair of numbers is in the order of the terminations.", "The slab is bare and stoichiometric. A learned potential (PET-OMat) chose its cut and starting positions, from which r²SCAN relaxed it, with its middle held. A reconstruction may have been missed, and no other thickness was tried."], "structure": {"cell": {"a": 5.52, "b": 10.048, "c": 11.31}, "sites": [["La", "8i", 0, 0, 0.3571], ["Rh", "4a", 0, 0, 0], ["Rh", "8e", 0.25, 0.25, 0], ["Rh", "8f", 0.25, 0.25, 0.25], ["B", "16m", 0, 0.1626, 0.1293]], "relaxed_in": "r²SCAN", "starting_structure": "a measured one from the Crystallography Open Database", "slab": {"atoms": 22, "thickness_A": 11.3, "surface_cell": {"a": 5.52, "b": 5.73, "gamma": 61.2}}}, "values": {"mean_surface_energy_J_per_m2": 2.1, "work_function_eV": [2.26, 4.4], "mean_tensile_surface_stress_averaged_over_directions_N_per_m": 1.1, "outer_atoms_move_out_from_slab_middle_A": [{"B": -0.3}, {"Rh": -0.15}]}, "ground_state": {"method": "r²SCAN", "program": "dft", "energy_above_hull_meV_per_atom": 0, "magnetic_order": "none"}, "notes_on_the_results": {"notes": ["Another cut of this face gives 2.07 J/m²."]}, "run_times": {"this_property": ["The learned potential PET-OMat, first guess at the structure, which DFT may not use (11 atoms): 11 s on 4 vCPUs (AMD EPYC).", "The learned potential PET-OMat, screening and relaxations of candidate slabs, 3 runs (at most 112 atoms): from 48 s (1 face) to 5.8 min (13 faces) on 16 vCPUs, summing to 8.0 min.", "r²SCAN relaxation in a fixed cell, 6 runs (cell with vacuum): from 21 s (22 atoms, 49 k-points, 5 steps) to 2.5 min (66 atoms, 24 k-points, 6 steps) on 16 vCPUs (AMD EPYC), summing to 8.3 min.", "r²SCAN single point, 11 runs: from 19 s (11 atoms, 1,200 k-points) to 2.8 min (66 atoms, 54 k-points, cell with vacuum) on 16 vCPUs (AMD EPYC), summing to 13 min.", "Together these used 7.7 vCPU-hours.", "These runs were for 6 cuts of its faces together."]}}